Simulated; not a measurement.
{"formula": "La2Zn2O5", "space_group": "Pnma", "property": "electric field gradients and quadrupole couplings", "method": {"name": "r²SCAN", "program": "dft", "known_error": "In our tests on 74 crystals, 83 quadrupole couplings of various elements lay typically 10% from the measured ones, and within 25% four times in five, though small ones can be far off."}, "notes": ["The gradients are for atoms at rest. Vzz is the tensor's principal value of largest size. A coupling is the size of eQVzz/h, for the isotope's tabulated quadrupole moment Q (Stone, IAEA, INDC(NDS)-0833, 2021). A site's number counts its element's sites in the structure's order.", "The remaining notes are on the crystal's structure and ground state.", "The gap of an oxide of Zn, Cd, In or tetravalent Sn in r²SCAN is often half the real one."], "caution": "Some of these results are doubtful; see the notes after them.", "structure": {"cell": {"a": 5.544, "b": 15.869, "c": 5.682}, "sites": [["La", "8d", 0.0288, 0.1133, 0.4882], ["Zn", "4a", 0, 0, 0], ["Zn", "4c", 0.044, 0.25, 0.9486], ["O", "4c", 0.3992, 0.25, 0.8777], ["O", "8d", 0.0353, 0.6415, 0.919], ["O", "8d", 0.2856, 0.0174, 0.7878]], "relaxed_in": "r²SCAN", "starting_structure": "a calculated one from the Materials Project"}, "values": {"sites": {"La": {"Vzz_1e21_V_per_m2": 16.0, "asymmetry": 0.37, "Vzz_axis": "at 49° to its shortest bond (to O)", "isotope": "139La", "quadrupole_coupling_size_MHz": 79.6, "highest_NQR_line_MHz": 16.8}, "Zn1": {"Vzz_1e21_V_per_m2": 9.03, "asymmetry": 0.24, "isotope": "67Zn", "quadrupole_coupling_size_MHz": 26.6, "highest_NQR_line_MHz": 7.9}, "Zn2": {"Vzz_1e21_V_per_m2": -4.95, "asymmetry": 0.39, "isotope": "67Zn", "quadrupole_coupling_size_MHz": 14.6, "highest_NQR_line_MHz": 4.26}, "O1": {"Vzz_1e21_V_per_m2": 4.83, "asymmetry": 0.88, "isotope": "17O", "quadrupole_coupling_size_MHz": 2.99, "highest_NQR_line_MHz": 0.806}, "O2": {"Vzz_1e21_V_per_m2": 5.0, "asymmetry": 0.3, "isotope": "17O", "quadrupole_coupling_size_MHz": 3.09, "highest_NQR_line_MHz": 0.912}, "O3": {"Vzz_1e21_V_per_m2": 3.56, "asymmetry": 0.24, "isotope": "17O", "quadrupole_coupling_size_MHz": 2.2, "highest_NQR_line_MHz": 0.653}}}, "ground_state": {"method": "r²SCAN", "program": "dft", "energy_above_hull_meV_per_atom": 52, "magnetic_order": "none"}, "notes_on_the_results": {"notes": ["Where the asymmetry is near 1, Vzz's sign and axis say little."]}, "run_times": {"this_property": ["r²SCAN single point with electric field gradients (36 atoms, 80 k-points): 18 s on 16 vCPUs (AMD EPYC)."]}}